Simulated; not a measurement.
{"formula": "AgZnAsS3", "space_group": "Cc", "property": "effective masses", "method": {"name": "r²SCAN without spin–orbit coupling or phonons, as the bare bands' conductivity masses, averaged over each edge's carriers at 300 K", "program": "The DFT code and BoltzTraP2 26.3.1", "known_error": "In our tests against HSE06 with spin–orbit coupling, r²SCAN's mean masses were 8% off for the electrons of 12 semiconductors and 13% off for the holes of nine, which were mostly too light."}, "notes": ["A carrier's mass is the harmonic mean over directions.", "The distance to the next band is the least at one k-point, among the states within 0.1 eV of the edge.", "Coordinates of k are in the reciprocal axes of the conventional cell.", "The remaining notes are on the crystal's structure and ground state.", "r²SCAN puts Cu's and Ag's filled d levels too high, so such a compound's gap is typically 0.6 to 1.1 eV too narrow, and can close."], "structure": {"cell": {"a": 6.578, "b": 11.089, "c": 7.619, "beta": 115.04}, "sites": [["Ag", "4a", 0, 0.0425, 0], ["Zn", "4a", 0.0293, 0.2865, 0.5298], ["As", "4a", 0.4974, 0.1364, 0.5012], ["S", "4a", 0.379, 0.3708, 0.1547], ["S", "4a", 0.423, 0.2706, 0.7038], ["S", "4a", 0.4261, 0.0338, 0.1248]], "relaxed_in": "r²SCAN", "starting_structure": "a calculated one from the Alexandria database"}, "values": {"electron_mass_mₑ": 0.64, "electron_masses_by_direction_mₑ": {"at 5° from [10−1]": 0.45, "along b": 0.59, "at 5° from [101]": 1.3}, "electron_density_of_states_mass_mₑ": 0.9, "effective_density_of_conduction_states_at_300_K_per_cm3": 2.1e+19, "conduction_bottom_at": "Γ", "distance_to_the_next_conduction_band_eV": 0.06, "hole_mass_mₑ": 1.3, "hole_masses_by_direction_mₑ": {"along c": 0.72, "along b": 2.2, "normal to the bc plane": 2.2}, "hole_density_of_states_mass_mₑ": 2.4, "effective_density_of_valence_states_at_300_K_per_cm3": 9.1e+19, "valence_top_at": "near k = (0.15, 1, 0.2)", "distance_to_the_next_valence_band_eV": 0.04}, "ground_state": {"method": "r²SCAN", "program": "dft", "energy_above_hull_meV_per_atom": 35, "magnetic_order": "none"}, "run_times": {"this_property": ["r²SCAN single point with band energies, 6 runs (12 atoms, 36 k-points): from 13 s (bands at 70 k-points) to 37 s (bands at 285 k-points) on 16 vCPUs (AMD EPYC), summing to 2.1 min.", "r²SCAN single point with band energies (12 atoms, 36 k-points, bands at 1 k-point): 17 s on 4 vCPUs (AMD EPYC).", "BoltzTraP2, band interpolation and Boltzmann transport (12 atoms, 7 bands, 649 irreducible k-points): 36 s on 4 vCPUs (AMD EPYC).", "Together these used 37 vCPU-minutes."]}}